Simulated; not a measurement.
{"formula": "Mn2RhIr", "space_group": "I4/mmm", "property": "magnetocrystalline anisotropy and orbital moments", "method": {"name": "r²SCAN with spin–orbit coupling, in the projected form, by second variation, summed by tetrahedra", "program": "dft", "known_error": "On 20 ferromagnetic metals in our tests, given their measured structures and orders, it had the measured easy direction for 16 and the anisotropy constant within a factor of two for 10, but another order can reverse its sign. r²SCAN has no unique form for spins that can tilt. On 60 random magnets with small cells, in the DFT code but with smearing, older PAW data and coarser k-meshes, the spin–orbit part in its multicollinear form, which we trust less, differed from the projected form's by a median of 21%, and had the other sign for 6. In the projected form, second variation came within 10% of self-consistent runs for 56 of the 58 of those that had both."}, "notes": ["In the calculated order, spins are opposed in all of the Mn–Mn pairs at 2.75 Å and in none at 3.58 Å. The real crystal's pattern can be another.", "With so heavy an element, second variation can be a third off a self-consistent result.", "The remaining notes are on the crystal's structure and ground state.", "r²SCAN can give a metal moments that are too large, or that the real one lacks, and can choose the wrong order.", "r²SCAN's large moments on Mn made several metals' volumes over 5% too large in our tests."], "caution": "The crystal's structure or ground state is in some doubt; see the notes after the results.", "values": {"anisotropy_constant_MJ_per_m3": -7.86, "anisotropy_energy_meV_per_magnetic_atom": -1.3, "easy_plane_at_right_angles_to": "c", "direction_is_clear_of_the_k_point_error": true, "orbital_moments_μB": {"spins along c": {"Mn": 0.033}, "spins along a": {"Mn": 0.045}}}, "structure": {"cell": {"a": 3.889, "c": 7.168}, "sites": [["Mn", "4d", 0, 0.5, 0.25], ["Rh", "2a", 0, 0, 0], ["Ir", "2b", 0, 0, 0.5]], "relaxed_in": "r²SCAN", "starting_structure": "a calculated one from the Materials Project"}, "ground_state": {"method": "r²SCAN", "program": "dft", "energy_above_hull_meV_per_atom": 4, "magnetic_order": "antiferromagnetic"}, "notes_on_the_results": {"notes": ["Spin–orbit coupling is added to the collinear state by second variation. In r²SCAN the spin moments within atomic spheres are Mn ±3.53 μB.", "The spins lie in the plane at right angles to c. Along c they cost 1.33 meV per magnetic atom more, so K = −7.86 MJ/m³, to within about 0.30 from the k-points and how they are summed.", "In meV per magnetic atom, the energy along a less that along c is made of −1.46 from spin–orbit coupling in second variation with smearing, +0.05 from removing the smearing and +0.08 from the dipolar fields between the atoms (without a sample's shape). Half the change in each element's spin–orbit energy is Mn −0.02, Rh −0.53, Ir −0.86. That splits what two elements cause together equally between them, and would add up to the first part if second order were exact.", "Orbital moments are means over a site's atoms, projected on orthogonalised (Löwdin) atomic orbitals, in second variation, and positive where parallel to the atom's spin.", "The dipolar part is summed over the spin density of the run without spin–orbit coupling. It leaves out each atom's field on itself, taking an atom to be all the points that lie nearest to it.", "In its projected form, r²SCAN sees the spin density only along the direction that is being tested, so a tilt of the spins away from that direction has no exchange field.", "The finest k-mesh has 3,456 points. The directions' energies are summed on it by tetrahedra, which have no smearing but converge more slowly with the k-mesh. The density, the spin and orbital moments and the elements' shares have a Gaussian smearing of 0.1 eV. The PAW data and the cutoff, of 627 eV, are the defaults of the DFT code.", "The anisotropy is for 0 K, and includes the dipolar energy. We haven't tested the orbital moments against measurements. The anisotropy belongs to the distorted crystal, and can be quite different in space group Fm-3m, with which the relaxation began.", "The remaining notes are on the crystal's structure and ground state.", "The crystal's relaxation began in space group Fm-3m with 4 atoms in the primitive cell, and didn't keep that symmetry.", "Against the structure on which the magnetic orders were first compared, the lowest one's relaxation strains the crystal by up to 17.0%."]}, "run_times": {"this_property": ["r²SCAN single point (8 atoms, 432 k-points, spin-polarised): 39 s on 4 vCPUs (Intel Xeon).", "NumPy and SciPy, dipolar sum over the spin density: 7 s on 4 vCPUs (Intel Xeon).", "r²SCAN single point with force-theorem magnetic anisotropy, continued from the converged state (8 atoms, 432 k-points, 3,456-point k-mesh for the non-self-consistent bands, spin-polarised): 6.5 min on 4 vCPUs (Intel Xeon).", "Together these used 29 vCPU-minutes."]}}